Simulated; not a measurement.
{"step": "Ru(EtCp)2* → Ru(cyclo[C(CH2CH2)CHCHCHCH])(EtCp)* + H*", "abbreviations": {"EtCp": "ethylcyclopentadienyl, C7H9"}, "face": "RuAl(110)", "about": "Part of a network of reactions for the thermal atomic layer deposition of RuAl on itself. The slab was cut from the crystal at rev-vdW-DF2's lattice (a = 2.993 Å), and is 6.3 Å thick, with its lowest 50% of atoms held and Al and Ru outermost. In rev-vdW-DF2 its surface energy is 42% above that of the lowest face that was tried, (100), at chemical potentials midway between those of the film's equilibria with its two neighbouring solids. In rev-vdW-DF2's tests of this slab with Cl, CO and an adatom, a finer k-mesh than the energies' moved an energy of adsorption by up to 0.007 eV (0.4%), a wider cell (where the site was the same) by 0.01 eV (0.6%), and more held layers by 0.05 eV (2.7%), where the percentages are of those energies' mean size. The clean slab has no moment in rev-vdW-DF2, but r²SCAN+rVV10 has a magnetic state that is 1 meV an atom lower, which isn't used.", "method": "Plane-wave PAW DFT in our DFT code. rev-vdW-DF2 made the structures and vibrations, from starts that learned potentials proposed, and r²SCAN+rVV10, optB88-vdW and RPBE are single points on those structures. optB88-vdW is close kin to rev-vdW-DF2, so their agreement shows little, and RPBE has no dispersion, so it binds large fragments too weakly. A star marks what is adsorbed. Each fragment is alone in its cell on a clean face, where a film that grows is crowded and rough. Energies are electronic, with no zero-point energy unless they say so. The slab is Al56Ru56, with its lowest 56 atoms held, in a cell of 1.77 nm² by 27.5 Å, with a dipole correction. Its k-mesh is 2×2 shifted for structures and 3×3 shifted for energies, which are extrapolated from a Gaussian smearing of 0.2 eV. Each energy had a search for lower electronic states. rev-vdW-DF2's also tested for a magnet, and the other methods have spin only where it found one. Wavenumbers are with the slab held still, so by the reduced mass the stretch of a bond to one of its atoms is too low, by up to about half where that atom is much the lighter. Reactants and products are each at their lowest found, and apart, from runs that aren't among those timed here. For a metal complex that any cycle doses, a whole silane, H2, O2, O3 and N2O, that is only among the forms in which it lands from the gas. Free molecules and solids were relaxed in rev-vdW-DF2 too, in cells and meshes of their own, and each method has one cutoff for them and the slab. Atoms count as bonded within 1.22 times the sum of their covalent radii plus 0.1 Å, and hollows of different stacking aren't told apart.", "search": "The learned potential PET-MAD began 18 scans and 40 guesses with the bonds half made, and refined the lowest, which it also tried at 24 other places. Another learned potential climbed from 32 copies of the lowest tops. DFT tried 4 of the lowest paths, and a lower one may exist. Moves between sites and conformers are taken to be faster than the step. One calculator jumped between all these structures, which is the likely cause of any warning on its trajectory's energy.", "known_errors": ["Against 15 barriers of small molecules on Ru, Rh, Ir and NiAl, derived from measurements (three are those of functionals that match molecular beams, one of them RPBE), the mean absolute error was 0.41 eV (46% of the mean size) in rev-vdW-DF2, 0.50 (55%) in r²SCAN+rVV10, 0.35 (39%) in optB88-vdW and 0.16 (18%) in RPBE. On average rev-vdW-DF2 put the 7 from the gas 0.56 eV (77%) too low, the 5 splittings on the surface 0.29 eV (31%) too low and the 3 recombinations 0.28 eV (22%) too high. In rev-vdW-DF2, 29 differences between them of over 0.2 eV (0.87 on average) were 58% off, and 86% had the right sign. So rev-vdW-DF2 missed our pass mark (0.2 eV and 25%, with differences under 50% off and 85% right in sign). RPBE met it. Trends between faces are barely tested. No measured case had a halogen, a precursor or a large ligand, or was on Mo or a silicide.", "In all 26 whole reactions that were checked against tabulated enthalpies (of metal halides, carbonyls and RuO₄), all four methods put the way from the gaseous precursor to the film too far uphill, by a mean 1.6 to 1.9 eV a molecule (47% to 57% of the mean size). Their spread doesn't show this error, and how it's shared among the steps is unknown.", "A random 162 steps were searched again on PET-MAD alone, about three times as hard and from another seed. In rev-vdW-DF2 its top was over 0.1 eV lower (about 14% of a typical barrier) in 24, and that much higher in 11. Only 10 of the lower ones were converged saddles that lead to the products, and those were at most 0.5 eV lower.", "As a test of the program alone, VASP made r²SCAN+rVV10 single points on the same structures for 1099 steps of smaller fragments without spin. Its barriers differed from our DFT code's by a mean 0.004 eV (0.6% of their mean size), and by at most 0.03."], "outcome": "The top is a saddle that was converged on DFT's forces, with a negative curvature along its mode. DFT relaxations from its two sides gave the structures before and after it. Those could stop at 0.05 eV/Å, so either may be a shelf and no true minimum.", "top_above_the_reactants_eV": {"rev-vdW-DF2": 0.7, "r²SCAN+rVV10": 0.69, "optB88-vdW": 0.8, "RPBE": 1.01, "range": "0.32 eV, 40% of their mean size (0.11 eV without RPBE)"}, "top_above_the_free_molecule_eV": {"rev-vdW-DF2": -0.6, "r²SCAN+rVV10": -0.82, "optB88-vdW": -0.55, "RPBE": 1.5, "range": "2.32 eV, 267% of their mean size (0.27 eV without RPBE)", "signs": "differ, but only by RPBE's"}, "reaction_energy_eV": {"rev-vdW-DF2": -1.45, "r²SCAN+rVV10": -1.72, "optB88-vdW": -1.18, "RPBE": -0.35, "range": "1.37 eV, 117% of their mean size (0.54 eV without RPBE)", "signs": "agree"}, "rates": {"about": "By transition-state theory, at kT/h over the highest in free energy of the top and the two sides, with no tunnelling, diffusion or count of equivalent paths. Where two fragments meet, a constant is per site, and is to be multiplied by both coverages. The adsorbate's atoms vibrate harmonically on a rigid slab, with imaginary modes and those under 50 cm⁻¹ raised to that, which understates the entropy of what is loosely bound.", "°C": [200, 300, 400], "forward": {"rev-vdW-DF2_zero_point_change_to_the_top_eV": -0.16, "rev-vdW-DF2_prefactor_over_the_top_at_300_°C_per_s": "1.1e+12", "log10_rate_constant_per_s": {"rev-vdW-DF2": [6.2, 7.2, 8.0], "r²SCAN+rVV10": [6.3, 7.4, 8.1], "optB88-vdW": [5.1, 6.3, 7.2], "RPBE": [2.9, 4.6, 5.7], "range": [3.4, 2.8, 2.4], "range_without_RPBE": [1.2, 1.1, 0.9]}}, "backward": {"rev-vdW-DF2_zero_point_change_to_the_top_eV": 0.04, "rev-vdW-DF2_prefactor_over_the_top_at_300_°C_per_s": "3.8e+13", "log10_rate_constant_per_s": {"rev-vdW-DF2": [-9.7, -5.6, -2.7], "r²SCAN+rVV10": [-12.4, -7.9, -4.6], "optB88-vdW": [-8.0, -4.2, -1.5], "RPBE": [-1.3, 1.3, 3.2], "range": [11.1, 9.2, 7.8], "range_without_RPBE": [4.4, 3.7, 3.1]}}, "from_the_gas": {"about": "Of an ideal gas that is trapped at every collision, and then either leaves or takes this step, on 15 sites a nm².", "collisions_per_site_and_s_at_10_Pa": [4800.0, 4300.0, 4000.0], "log10_chance_per_collision": {"rev-vdW-DF2": [0.0, -0.1, -0.4], "r²SCAN+rVV10": [0.0, 0.0, 0.0], "optB88-vdW": [0.0, -0.2, -0.6], "RPBE": [-20.2, -17.6, -15.8], "range": [20.2, 17.6, 15.8], "range_without_RPBE": [0.0, 0.2, 0.6]}}}, "in_rev-vdW-DF2": {"apart": {"Ru(EtCp)2*": "C to 1 Ru (×2); H to 1 Ru (×2)", "Ru(cyclo[C(CH2CH2)CHCHCHCH])(EtCp)*": "Ru to 1 Al and 2 Ru; C to 1 Ru (×3); H to 1 Ru; C to 1 Al and 1 Ru (×3)", "H*": "H to 2 Ru"}, "along_the_path": {"before": {"eV_against_the_top_on_the_structures_mesh": -0.68, "parting_C2–H5_Å": 1.12, "bonded": "C to 1 Ru (×2); H to 1 Ru"}, "top": {"eV_against_the_top_on_the_structures_mesh": 0.0, "parting_C2–H5_Å": 1.61, "bonded": "C to 1 Ru (×3); H to 1 Ru (×3)"}, "after": {"eV_against_the_top_on_the_structures_mesh": -0.21, "parting_C2–H5_Å": 2.25, "bonded": "C to 1 Ru (×3); H to 1 Al and 1 Ru; H to 1 Ru (×2)"}}, "at_the_top": {"bonds_to_the_slab_Å": {"C2–Ru(s)": [2.3], "H5–Ru(s)": [1.65], "C30–Ru(s)": [2.4], "H31–Ru(s)": [1.98], "C32–Ru(s)": [2.37], "H33–Ru(s)": [1.94]}, "own_bonds_Å": {"C2–C6": 1.53, "Ru1–C9": 2.2, "C6–C9": 1.5, "Ru1–C10": 2.19, "C9–C10": 1.44, "Ru1–C12": 2.19, "C10–C12": 1.43, "Ru1–C14": 2.18, "C12–C14": 1.43, "Ru1–C16": 2.19, "C9–C16": 1.44, "C14–C16": 1.43, "C18–C22": 1.53, "Ru1–C25": 2.21, "C22–C25": 1.5, "Ru1–C26": 2.21, "C25–C26": 1.44, "Ru1–C28": 2.2, "C26–C28": 1.43, "Ru1–C30": 2.19, "C28–C30": 1.44, "Ru1–C32": 2.19, "C25–C32": 1.45, "C30–C32": 1.46, "C32–H33": 1.14}, "bader_charge_e": -0.33, "bader_charges_e": {"Ru1": 0.61, "C2": -0.14, "C6": 0.06, "C9": -0.09, "C10": -0.11, "C12": -0.1, "C14": -0.1, "C16": -0.11, "C18": 0.02, "C22": 0.07, "C25": -0.07, "C26": -0.1, "C28": -0.09, "C30": -0.2, "C32": -0.22}, "work_function_eV": {"clean": 4.91, "with_it": 4.06}, "d_band_centre_of_the_bonded_atoms_when_clean_eV": -0.83, "largest_move_of_a_slab_atom_Å": 0.17, "wavenumbers_cm-1": "769i 26 40 50 77 94 95 108 126 144 169 175 186 232 233 285 309 332 355 363 392 404 409 422 439 491 536 560 587 598 617 673 700 755 781 796 804 808 816 818 831 842 855 871 872 899 907 965 987 996 1012 1028 1033 1040 1047 1060 1068 1071 1091 1153 1178 1185 1207 1232 1234 1276 1277 1312 1329 1336 1342 1361 1364 1378 1387 1410 1412 1420 1426 1439 1443 1873 2458 2538 2761 2828 2861 2904 2953 2961 2976 3003 3018 3118 3121 3129 3135 3141 3146", "structure_Å": "Ru1 0.00 0.00 4.17; C2 0.51 -3.40 2.42; H3 0.23 -4.32 2.95; H4 -0.38 -2.75 2.41; H5 1.46 -4.23 1.42; C6 1.67 -2.68 3.11; H7 2.21 -2.04 2.38; H8 2.42 -3.41 3.46; C9 1.25 -1.81 4.27; C10 2.00 -0.68 4.76; H11 2.92 -0.29 4.32; C12 1.32 -0.15 5.91; H13 1.64 0.70 6.50; C14 0.16 -0.95 6.14; H15 -0.57 -0.81 6.93; C16 0.11 -1.97 5.13; H17 -0.65 -2.73 5.03; C18 2.18 3.06 3.50; H19 2.72 3.99 3.75; H20 2.56 2.25 4.14; H21 2.42 2.81 2.45; C22 0.68 3.26 3.69; H23 0.33 4.08 3.03; H24 0.46 3.59 4.72; C25 -0.18 2.06 3.40; C26 -1.39 1.72 4.09; H27 -1.79 2.25 4.95; C28 -2.00 0.59 3.46; H29 -2.93 0.11 3.74; C30 -1.17 0.21 2.34; H31 -1.24 -0.81 1.85; C32 -0.04 1.13 2.30; H33 0.98 0.90 1.83; Ru(s) 0.58 -3.67 0.14; Ru(s) -1.83 -0.21 0.07; Ru(s) 0.56 1.50 0.04"}}, "notes": ["Ru(EtCp)2* is taken as it lands from the gas, with no full bond from its Ru to the slab. A form with one may be much lower, and may be the one in which it lands on another face.", "Whatever has over nine atoms other than H is in a wider cell than the rest. Each energy is taken against its own cell's clean slab.", "In RPBE the reactant lies above the free molecule at this structure, so that method's rates here mean little."], "doubts": ["Some of these results are doubtful; see the notes after them."], "notes_on_the_results": {"doubts": ["Ru(cyclo[C(CH2CH2)CHCHCHCH])(EtCp)* has a ring that lies on the slab, and holds its Ru by only one carbon, so it's well on the way to splitting."]}, "run_times": ["a search for a fragment's poses with the learned potential PET-MAD (145 atoms): 1,872 s on 16 vCPUs (Intel Xeon).", "a search for a step's saddles with the learned potential PET-MAD (145 atoms): 1,148 s on 16 vCPUs (AMD EPYC).", "rev-vdW-DF2 search for a saddle and its ends in our DFT code, with the learned potential PET-MAD choosing the steps, 2 runs (145 atoms): 1,372 to 2,735 s each on 16 vCPUs (AMD EPYC).", "rev-vdW-DF2 relaxation of a slab in our DFT code (112 atoms): 59 s on 16 vCPUs (Intel Xeon).", "rev-vdW-DF2 single point on a slab in our DFT code, with a search for lower electronic states, 3 runs (112 to 145 atoms): 66 to 699 s each on 16 vCPUs (AMD EPYC, Intel Xeon).", "r²SCAN+rVV10 single point on a slab in our DFT code, with a search for lower electronic states, 2 runs (112 to 145 atoms): 235 to 461 s each on 16 vCPUs (AMD EPYC, Intel Xeon).", "optB88-vdW single point on a slab in our DFT code, with a search for lower electronic states, 2 runs (112 to 145 atoms): 145 to 444 s each on 16 vCPUs (Intel Xeon).", "RPBE single point on a slab in our DFT code, with a search for lower electronic states, 2 runs (112 to 145 atoms): 84 to 132 s each on 16 vCPUs (Intel Xeon).", "searches for saddles and their ends with a learned potential, and not DFT (145 atoms): 26 s on one shared H100.", "rev-vdW-DF2 force constants of an adsorbate by finite differences in our DFT code, 6 runs (145 atoms): 839 to 2,283 s each on 16 vCPUs (AMD EPYC, Intel Xeon)."]}